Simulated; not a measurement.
{"formula": "SrMg3Sn2", "space_group": "C2/m", "property": "plasma frequency and Fermi velocity", "method": {"name": "r²SCAN", "program": "The DFT code and BoltzTraP2 26.3.1", "known_error": "In our tests on 28 metals, its plasma frequencies missed the measured ones by 13% in the median and were mostly too high, most of all in the magnets Fe and FeSn, at 1.7 and 2.6 times the measured."}, "notes": ["BoltzTraP2 interpolated the bands from 1334 irreducible k-points. The sums over the Fermi surface are at 300 K, without spin–orbit coupling. The plasma frequency is Drude's, unscreened. All electrons are taken to have one mean free path λ, which isn't calculated. Correlations that make electrons heavier are left out."], "structure": {"cell": {"a": 18.131, "b": 4.645, "c": 8.779, "beta": 116.81}, "sites": [["Sr", "4i", 0.1422, 0, 0.0571], ["Mg", "4i", 0.0468, 0, 0.3879], ["Mg", "4i", 0.3161, 0, 0.5473], ["Mg", "4i", 0.4058, 0, 0.3304], ["Sn", "4i", 0.2051, 0, 0.7046], ["Sn", "4i", 0.4863, 0, 0.8231]], "relaxed_in": "r²SCAN", "starting_structure": "a calculated one from the Alexandria database"}, "values": {"plasma_frequency_eV": 2.12, "rms_fermi_velocity_1e5_m_per_s": 3.7, "resistivity_times_mean_free_path_1e-16_ohm_m2": 47.3, "lowest_plasma_frequency_eV": 1.51, "highest_plasma_frequency_eV": 2.69, "resistivity_times_mean_free_path_along_best_axis_1e-16_ohm_m2": 32.0, "resistivity_times_mean_free_path_along_worst_axis_1e-16_ohm_m2": 73.6}, "ground_state": {"method": "r²SCAN", "program": "dft", "energy_above_hull_meV_per_atom": 51, "magnetic_order": "none"}, "notes_on_the_results": {"notes": ["The plasma frequency is 2.69 eV at 2° from c, 1.99 along b and 1.51 at 2° from the normal to the bc plane, with a root mean square of 2.12. On their own k-mesh, these sums have 0.35 states per eV and atom at the Fermi level.", "The resistivity times λ is 32.0 × 10⁻¹⁶ Ω m² at 7° from c, 53.7 along b and 73.6 at 7° from the normal to the bc plane, with a harmonic mean of 47.3.", "The remaining notes are on the crystal's structure and ground state.", "Another structure of this formula, one from Alexandria in space group C2/m too but with its atoms arranged differently, lies 16 meV per atom below the crystal."]}, "run_times": {"this_property": ["r²SCAN single point with band energies, 7 runs (12 atoms, 135 k-points): from 14 s (bands at 72 k-points) to 44 s (bands at 1,334 k-points) on 16 vCPUs, summing to 2.9 min.", "BoltzTraP2, band interpolation and Boltzmann transport, 4 runs (12 atoms, 5 bands): from 3 s (72 irreducible k-points) to 8 s (1,334 irreducible k-points) on 4 vCPUs (AMD EPYC), summing to 18 s.", "Together these used 47 vCPU-minutes."]}}